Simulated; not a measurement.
{"formula": "Ca3Sc2Ge3O12", "space_group": "Ia-3d", "property": "vacancy", "of": {"defect": "Ca vacancy", "charge": 0}, "method": {"name": "r²SCAN supercell, relaxed in a fixed cell", "program": "dft", "known_error": "In 25 pure metals the vacancy's energy was 0.3 eV from the measured one on average and up to 1.1 eV off, and five vacancies other than O's in compounds with a gap were 0.2 to 1.1 eV too low; no alloy or metallic compound was checked, and of magnetic compounds only two oxides, whose O vacancies were 0.3 and 0.9 eV too high."}, "notes": ["Those differ slightly, which adds to the error of any difference between the runs, and can by itself fail a check.", "It is in a supercell of 80 atoms that repeats every 10.8 Å.", "In the compound the chemical potential of Ca is at most its element's, and wherever it is lower, the vacancy costs less by as much.", "Only the neutral defect was calculated, though in a crystal with a gap a charged one may cost less.", "The remaining notes are on the crystal's structure and ground state.", "The gap in r²SCAN is typically 20 to 30% too narrow, by our tests."], "caution": "Some of these results are doubtful; see the notes after them.", "values": {"formation_energy_with_its_atom_put_in_its_element_eV": 11.09, "element_as": "fcc Ca (space group Fm-3m)", "change_of_net_moment_muB": 0.0}, "structure": {"cell": {"a": 12.511}, "sites": [["Ca", "24c", 0.125, 0, 0.25], ["Sc", "16a", 0, 0, 0], ["Ge", "24d", 0.375, 0, 0.25], ["O", "96h", 0.0349, 0.0528, 0.6552]], "relaxed_in": "r²SCAN", "starting_structure": "a measured one from the Crystallography Open Database"}, "ground_state": {"method": "r²SCAN", "program": "dft", "energy_above_hull_meV_per_atom": 0, "magnetic_order": "none"}, "notes_on_the_results": {"notes": ["With no atom moved, it would take 12.07 eV in a run without spin, and perhaps far less with spin.", "Relaxing moves the nearest atoms: 8 O by between 0.15 Å inwards and 0.15 Å outwards. That counts only the distance from the site, and the whole move is up to 0.78 Å. The distances that shorten by 0.4 Å or more, to under 3.6 Å, are 1 O–O from 2.97 to 1.48 Å, 2 O–Sc from 3.84 to 3.30 Å, 2 Ge–O from 3.44 to 2.72 Å and 2 O–O from 4.09 to 3.46 Å.", "The crystal's gap in r²SCAN is 4.30 eV, and the vacancy leaves 2.0 empty states in it, about 3.7 eV above the valence band. Its filled levels lie up to about 0.2 eV above the valence band.", "One Ca lies 7.0 Å away, about as far as the supercell reaches, yet its bond to one O, which is 4.7 Å from the defect, goes from 2.53 to 2.76 Å. So the distortion may be that of the defect and its copies together, and a lone one's may differ. A learned potential (PET-OMat) gave DFT its first guess, and found no other low minimum by pushing the atoms around this vacancy. Four further starting structures for DFT had a new bond between two of the vacancy's anions. One of those gave the lowest form. Also relaxed: the same site from its first guess, 0.11 eV higher (its largest move is O's 0.14 Å); the same site from a starting structure with bonded anions, 0.82 eV higher (its largest move is O's 0.84 Å and its shortest new contact is O–O at 1.50 Å); the same site from a starting structure with bonded anions, 0.95 eV higher (its largest move is O's 1.75 Å, its shortest new contact is O–O at 1.48 Å and its highest filled level lies about 0.6 eV above the valence band); the same site from a starting structure with bonded anions, 1.23 eV higher."]}, "run_times": {"this_property": ["The learned potential PET-OMat, relaxations of a supercell with a vacancy (79 atoms, 1 defect position): 85 s on 16 vCPUs (AMD EPYC).", "r²SCAN relaxation in a fixed cell, 7 runs (2×2×2 k-mesh): from 11 s (79 atoms, 5 steps) to 2.0 min (79 atoms, 12 steps) on 16 vCPUs, summing to 6.8 min.", "r²SCAN single point, 15 runs: from 14 s (80 atoms, 3×3×3 k-mesh) to 2.1 min (79 atoms, 3×3×3 k-mesh, spin-polarised) on 16 vCPUs, summing to 13 min.", "r²SCAN single point (79 atoms, 2×2×2 k-mesh): 71 s on 4 vCPUs (Intel Xeon).", "r²SCAN single point (80 atoms, 2×2×2 k-mesh): 35 s on 4 vCPUs (AMD EPYC).", "r²SCAN single point (79 atoms, 2×2×2 k-mesh, spin-polarised): 3.0 min on 16 vCPUs (Intel Xeon).", "Together these used 6.6 vCPU-hours.", "Its runs, timed or not, include those on the perfect crystal, but not any shared ones behind its element's energy."]}}